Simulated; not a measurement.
{"formula": "ScSb3S6", "space_group": "P2_1/m", "property": "pair of antisites", "of": {"defect": "Sb and Sc on each other's sites", "charge": 0}, "method": {"name": "r²SCAN+rVV10 supercell, relaxed in a fixed cell", "program": "dft", "known_error": "It wasn't checked against measurement; in our tests larger cells changed it by up to 0.52 eV, and may change it by more where the two atoms aren't neighbours or leave their sites."}, "notes": ["Two nearby atoms of unlike elements, from among Sb and Sc, were exchanged in a supercell of 60 atoms that repeats every 11.0 Å, and all atoms were relaxed in the fixed cell.", "Only the neutral defect was calculated, though in a crystal with a gap a charged one may cost less.", "An element's sites are numbered in the order in which the structure lists them.", "The values leave out spin–orbit coupling.", "The remaining notes are on the crystal's structure and ground state.", "Without spin–orbit coupling, a narrow gap in r²SCAN+rVV10 of a compound of Sb, Te, Hg or Tl can be too wide as well as too narrow."], "values": {"energy_to_exchange_two_nearby_atoms_eV": 0.49}, "structure": {"cell": {"a": 10.998, "b": 3.721, "c": 11.532, "beta": 97.74}, "sites": [["Sc", "2e", 0.1814, 0.25, 0.0227], ["Sb", "2e", 0.3367, 0.25, 0.4043], ["Sb", "2e", 0.5734, 0.25, 0.1648], ["Sb", "2e", 0.9869, 0.25, 0.7122], ["S", "2e", 0.1138, 0.25, 0.4342], ["S", "2e", 0.2728, 0.25, 0.7954], ["S", "2e", 0.6306, 0.25, 0.4496], ["S", "2e", 0.6298, 0.25, 0.9667], ["S", "2e", 0.7981, 0.25, 0.8036], ["S", "2e", 0.9544, 0.25, 0.1003]], "relaxed_in": "r²SCAN+rVV10", "starting_structure": "a calculated one from the Alexandria database"}, "ground_state": {"method": "r²SCAN+rVV10", "program": "dft", "energy_above_hull_meV_per_atom": 50, "magnetic_order": "none"}, "notes_on_the_results": {"notes": ["The cheapest pair is Sb3–Sc (4.21 Å), whose exchange takes 0.49 eV.", "The mean distance to the atoms that were nearest to each site goes from 2.59 to 2.60 Å with Sc on Sb3's site (3 S, which end at 2.48 to 2.68 Å) and from 2.75 to 2.89 Å with Sb on Sc's site (8 S, which end at 2.57 to 3.25 Å). Those atoms are each site's nearest before the swap, and needn't be so afterwards. The only distance that shortens by 0.4 Å or more, to under 3.6 Å, is S–Sc, from 3.16 to 2.69 Å.", "The crystal's gap in r²SCAN+rVV10 is 0.96 eV, and the swap leaves no level deep in it, and no free electrons or holes.", "A learned potential (PET-OMat) gave DFT its first guesses, and found no other low minimum by pushing the atoms around this pair, leaving aside any in which it goes back. Also relaxed: Sb3–Sc (3.92 Å), 0.07 eV higher; Sb1–Sc (4.50 Å), 0.20 eV higher; Sb2–Sc (4.40 Å), 0.50 eV higher; Sb2–Sc (4.12 Å), 0.53 eV higher."]}, "run_times": {"this_property": ["The learned potential PET-OMat, relaxations of a supercell with an antisite pair (60 atoms, 5 defect positions): 38 s on 16 vCPUs (AMD EPYC).", "r²SCAN+rVV10 relaxation in a fixed cell, 6 runs (60 atoms, 8 k-points): from 37 s (6 steps) to 77 s (8 steps) on 16 vCPUs (Intel Xeon), summing to 5.5 min.", "r²SCAN+rVV10 single point, 13 runs: from 18 s (20 atoms, 108 k-points) to 87 s (60 atoms, 8 k-points, spin-polarised) on 16 vCPUs, summing to 13 min.", "r²SCAN+rVV10 single point (20 atoms, 24 k-points): 25 s on 4 vCPUs (Intel Xeon).", "Together these used 5.1 vCPU-hours.", "Its runs, timed or not, include those on the perfect crystal."]}}